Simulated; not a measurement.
{"what": "The passage of one Nb atom through monolayer 1H-MoS₂ with Re in place of one Mo.", "series": ["Metals through monolayer 1H-MoS₂ with Re in place of one Mo (the metal changes)", "Nb through openings in monolayer 1H-MoS₂ (the opening changes)"], "method": "Plane-wave PAW DFT in our DFT code, with a smooth cutoff about 450 eV, Gaussian smearing of 0.01 eV, a dipole correction and a search for lower electronic states at each minimum and top. Structures, and every value that names no other method, are from r²SCAN+rVV10 on Γ alone, at its own lattice constant. The values of HSE06+rVV10, rev-vdW-DF2, RPBE are single points at those structures, and not their own minima or saddles. HSE06's rVV10 has our DFT code's own fitted damping. RPBE has no dispersion. Each value under energies includes the change that r²SCAN+rVV10 gave on a Γ-centred 3×3 k-mesh. The periodic cell is neutral, with one guest, and the sheet free-standing, with no substrate, metal film or field. Energies are static, with no zero-point or thermal terms, and with collinear spin and no spin–orbit coupling.", "search": "The learned potential PET-MAD-S 1.6 proposed the structures: it dropped the atom on up to ten spots of each face (or of one, where they're alike) and put it at 16 random places in the sheet, all within 2.4 Å of the defect's middle, and relaxed 11 ways through, of which 3 had their minima relaxed in DFT. The minima and tops given here were then relaxed in r²SCAN+rVV10, with every atom free and the cell fixed, the tops by a climbing elastic band. The atom was also dropped into the widest channel in r²SCAN+rVV10 itself. The path is the lowest over all those hops, which may be joined through copies by symmetry. Hops that looked far lower than the highest weren't climbed. No path was tried on which the atom stays behind in place of one of the sheet's, so a lower route may exist.", "lab_check": "The barriers are unchecked, as we found no measured one for a metal's passage through a known opening. Against related measurements, mostly on supported sheets or bulk crystals, r²SCAN+rVV10 missed two of our marks. Taking a top under the free atom's energy plus 0.3 eV as passable, it gave 4 of 5 reported outcomes (3 of them inferred with DFT's help), but not the only one that was blocked, Au at bilayer silica. For K on graphene it gave a binding 46% (0.46 eV) stronger, and a height just over 7% lower, than those on graphite, against marks of 25% and 7%. It met our marks on 6 bond lengths in graphene's holes (1.2% off on average; 4 are EXAFS fits of N-doped carbon powders) and on adatoms' sites and magnetism (5 of 6 right, but not Co's site).", "known_errors": "The search can miss a lower path or minimum. A second one, with other random starts and twice the effort, moved 5 of 58 random cases' barriers by over 0.1 eV: one down by 0.4 eV (53%), and four up by 8 to 14%. Another learned potential led DFT to a barrier over 0.1 eV lower in 2 of 27 (by 4 to 5%), and to such a deeper minimum in 1 of 28 (by 7% of its binding). Cells about twice as large moved 10 barriers by 0.05 eV on average (1.5% of their mean, but 45% of the smallest), and their binding energies by up to 7%, though the cases that depend most on the k-mesh weren't among them. In 4 cases VASP, on the same structures, differed by up to 0.02 eV in the barrier (at most 8%) and up to 0.13 eV in the binding energy (29% of that one).", "definitions": "A minimum counts if the guest has pulled none of the sheet's atoms from its place and lies within 3.2 Å of the defect's axis, or else only where no other was found. A landing is the lowest such one that an atom dropped from that side relaxed into, which can lie within the sheet, or at which the proposed paths stopped at over 2.1 Å from the middle on that side, if the way from there has the same top. A barrier is the path's top over that landing, so it leaves out the energy to get away again afterwards. The binding energy is the free atom's and the empty sheet's, less that of the deepest minimum that counts, which needn't lie on the path. A height is over the sheet's middle plane, as that lies about the atom. The solid metal is bcc Nb.", "empty_sheet": {"cell": "Mo26S54Re1", "unstrained_lattice_constant_A": 3.172, "faces_are_alike": true, "widest_straight_channel_radius_to_the_nuclei_A": 1.83, "cell_moment_muB": {"r²SCAN+rVV10": 1.0, "HSE06+rVV10": 1.0, "rev-vdW-DF2": 1.0, "RPBE": 1.0}, "about_the_moments": "On the finer k-mesh r²SCAN+rVV10 gives the cell 0.78 μB, so these moments, and the splitting of any levels, come partly from the coarser one.", "highest_filled_and_lowest_empty_level_from_the_upper_vacuum_eV": {"r²SCAN+rVV10": [-4.59, -4.41], "HSE06+rVV10": [-4.72, -4.29]}, "about": "This is the lowest form that was found from starts near the plain cut. One whose atoms have hopped to other sites could be lower.", "largest_move_as_the_opening_relaxed_A": 0.03}, "free_atom_moment_muB": {"r²SCAN+rVV10": 5.0, "HSE06+rVV10": 5.0, "rev-vdW-DF2": 5.0, "RPBE": 5.0}, "outcome": "In r²SCAN+rVV10 the cell's moment is 4 μB at the upper landing and 0 at the top, so the barrier assumes that the spin changes freely on the way.", "energies": {"barrier_from_above_eV": {"r²SCAN+rVV10": 1.31, "HSE06+rVV10": 0.49, "rev-vdW-DF2": 1.23, "RPBE": 1.71}, "binding_energy_eV": {"r²SCAN+rVV10": 4.66, "HSE06+rVV10": 4.82, "rev-vdW-DF2": 5.18, "RPBE": 4.15}, "top_over_the_free_atom_eV": {"r²SCAN+rVV10": -1.84, "HSE06+rVV10": -2.67, "rev-vdW-DF2": -2.34, "RPBE": -1.06}, "top_over_the_deepest_minimum_eV": {"r²SCAN+rVV10": 2.82, "HSE06+rVV10": 2.14, "rev-vdW-DF2": 2.84, "RPBE": 3.09}, "deepest_minimum_over_the_solid_metal_eV": {"r²SCAN+rVV10": 2.1}, "top_over_the_solid_metal_eV": {"r²SCAN+rVV10": 4.92}, "deepest_minimum_over_an_adatom_on_the_perfect_sheet_eV": {"r²SCAN+rVV10": -2.0, "HSE06+rVV10": -2.13, "rev-vdW-DF2": -2.21, "RPBE": -1.99}, "top_over_an_adatom_on_the_perfect_sheet_eV": {"r²SCAN+rVV10": 0.82, "HSE06+rVV10": 0.02, "rev-vdW-DF2": 0.62, "RPBE": 1.1}}, "rates": {"about": "log₁₀ of the passages a second of an atom at the upper landing, by Arrhenius's law with an assumed, and not calculated, attempt frequency of 10¹³ per second. It leaves out getting away on the far side, and the atom's leaving by easier ways.", "at_100_C": {"r²SCAN+rVV10": -4.7, "HSE06+rVV10": 6.4, "rev-vdW-DF2": -3.6, "RPBE": -10.1, "spread_in_decades": 16.5}, "at_400_C": {"r²SCAN+rVV10": 3.2, "HSE06+rVV10": 9.3, "rev-vdW-DF2": 3.8, "RPBE": 0.2, "spread_in_decades": 9.1}}, "landing_from_above": {"nearest_neighbours_A": {"S": [2.28, 2.36, 2.36], "Re": [2.89]}, "guest_hirshfeld_moment_muB": 2.13, "guest_bader_charge_e": 1.2, "sheet_bonds_opened": ["Re–S from 2.38 to 3.17 Å"], "largest_move_of_a_sheet_atom_A": 0.69, "cell_moment_muB": {"r²SCAN+rVV10": 4.0, "HSE06+rVV10": 4.0, "rev-vdW-DF2": 4.0, "RPBE": 4.0}, "highest_filled_and_lowest_empty_level_from_the_upper_vacuum_eV": {"r²SCAN+rVV10": [-4.55, -4.05], "HSE06+rVV10": [-4.8, -3.86]}}, "top_of_the_path": {"nearest_neighbours_A": {"S": [2.32, 2.38, 2.49, 2.62, 2.79], "Mo": [2.55, 2.7, 3.3], "Re": [2.56]}, "guest_hirshfeld_moment_muB": 0.0, "guest_bader_charge_e": 1.55, "sheet_bonds_opened": ["Mo–Re from 3.18 to 3.70 Å", "Mo–Re from 3.18 to 4.74 Å", "Mo–Re from 3.18 to 5.02 Å", "Re–S from 2.38 to 4.35 Å", "Re–S from 2.38 to 3.80 Å"], "sheet_bonds_made": ["Re–S from 3.99 to 2.45 Å", "Re–S from 3.99 to 2.47 Å"], "largest_move_of_a_sheet_atom_A": 1.59, "cell_moment_muB": {"r²SCAN+rVV10": 0.0, "HSE06+rVV10": 0.0, "rev-vdW-DF2": 0.0, "RPBE": 0.0}, "highest_filled_and_lowest_empty_level_from_the_upper_vacuum_eV": {"r²SCAN+rVV10": [-5.35, -4.86], "HSE06+rVV10": [-5.68, -4.72]}, "energy_of_bending_the_sheet_alone_eV": 7.47}, "lower_minimum_with_an_atom_of_the_sheet_out_of_its_place": {"under_the_deepest_that_counts_eV": 0.65, "from_the_axis_A": 1.61, "nearest_neighbours_A": {"S": [2.17, 2.57, 2.58], "Mo": [2.71, 3.08], "Re": [2.71]}, "sheet_bonds_opened": ["Re–S from 2.38 to 4.57 Å", "Mo–S from 2.41 to 4.53 Å", "Mo–S from 2.41 to 4.01 Å"]}, "structures": {"about": "Cartesian positions in Å, from r²SCAN+rVV10, of the guest and of 24 of the sheet's atoms about its way.", "cell": [[14.276, 8.242, 0.0], [-14.276, 8.242, 0.0], [0.0, 0.0, 17.0]], "empty": ["Mo 3.18 0.01 0.00", "S -3.18 1.84 1.56", "S -3.18 1.84 -1.56", "Re 0.00 0.00 0.00", "S 1.57 -0.91 1.54", "S 1.57 -0.91 -1.54", "Mo -1.60 2.75 0.00", "S 0.00 1.81 1.54", "S 0.00 1.81 -1.54", "S -1.59 4.58 1.56", "S -1.59 4.58 -1.56", "Mo 1.60 2.75 0.00", "S 3.18 1.84 1.56", "S 3.18 1.84 -1.56", "Mo -1.58 -2.76 0.00", "S 0.00 -3.67 1.56", "S 0.00 -3.67 -1.56", "Mo 1.58 -2.76 0.00", "S -3.17 -3.66 1.56", "S -4.76 -0.91 1.56", "S -4.76 -0.91 -1.56", "Mo -3.18 0.01 0.00", "S -1.57 -0.91 1.54", "S -1.57 -0.91 -1.54"], "landing_from_above": ["Nb -0.15 -0.09 2.86", "Mo 3.21 0.01 -0.03", "S -3.18 1.86 1.61", "S -3.17 1.79 -1.50", "Re 0.11 0.06 -0.02", "S 1.66 -0.94 1.60", "S 1.59 -0.93 -1.54", "Mo -1.60 2.76 0.02", "S 0.02 1.91 1.60", "S -0.01 1.84 -1.54", "S -1.58 4.61 1.55", "S -1.59 4.56 -1.57", "Mo 1.62 2.77 -0.03", "S 3.20 1.85 1.53", "S 3.18 1.84 -1.60", "Mo -1.60 -2.76 0.11", "S 0.02 -3.69 1.61", "S -0.03 -3.64 -1.50", "Mo 1.59 -2.77 0.02", "S -3.22 -3.73 1.59", "S -4.84 -0.92 1.59", "S -4.72 -0.91 -1.51", "Mo -3.19 -0.01 0.11", "S -1.99 -1.15 2.02", "S -1.53 -0.88 -1.37"], "top_of_the_path": ["Nb -1.11 0.39 0.48", "Mo 3.53 -0.33 -0.01", "S -3.08 1.70 1.59", "S -3.11 1.70 -1.39", "Re 1.37 0.80 0.00", "S 1.65 -0.97 1.54", "S 1.69 -0.98 -1.52", "Mo -1.59 3.01 0.06", "S 0.13 2.21 1.65", "S 0.00 2.04 -1.47", "S -1.58 4.78 1.61", "S -1.61 4.70 -1.60", "Mo 1.59 3.24 -0.04", "S 3.09 1.73 1.47", "S 3.05 1.75 -1.55", "Mo -1.67 -2.84 0.10", "S -0.01 -3.70 1.60", "S -0.05 -3.63 -1.51", "Mo 1.58 -2.84 0.02", "S -3.31 -3.77 1.58", "S -5.05 -1.09 1.66", "S -4.94 -1.05 -1.62", "Mo -3.53 -0.28 0.08", "S -1.97 -1.21 1.93", "S -1.71 -0.96 -1.38"]}, "run_times": ["relaxation with r²SCAN+rVV10 in our DFT code (3 atoms): 6 s on 8 vCPUs (AMD EPYC).", "starting structures, relaxed by the learned potential PET-MAD-S 1.6 (81 atoms): 41 s on 4 vCPUs (AMD EPYC).", "r²SCAN+rVV10 relaxations in our DFT code, with searches for lower electronic states, 24 runs (81 to 82 atoms): 72 to 2,589 s each on 16 vCPUs (AMD EPYC, Intel Xeon).", "a search for resting places and paths, by the learned potential PET-MAD-S 1.6 (82 atoms): 2,986 s on 8 vCPUs (AMD EPYC).", "r²SCAN+rVV10 climbing elastic band in our DFT code, with a search for lower electronic states at its top, 12 runs (82 atoms): 311 to 3,723 s each on 16 vCPUs (AMD EPYC, Intel Xeon).", "single points in our DFT code, with searches for lower electronic states, by r²SCAN+rVV10, rev-vdW-DF2, RPBE, 5 runs (1 to 82 atoms): 61 to 1,346 s each on 16 vCPUs (AMD EPYC, Intel Xeon).", "HSE06+rVV10 single point in our DFT code, started from r²SCAN+rVV10's, with searches for lower electronic states, 3 runs (82 atoms): 36 to 50 s each on one H100.", "single points in our DFT code, with searches for lower electronic states, by r²SCAN+rVV10 (81 atoms): 224 s on 16 vCPUs (Intel Xeon).", "HSE06+rVV10 single point in our DFT code, started from r²SCAN+rVV10's, with searches for lower electronic states, 2 runs (1 to 81 atoms): 25 to 29 s each on one H200.", "r²SCAN+rVV10 relaxation of the solid metal in our DFT code (1 atoms): 9 s on 8 vCPUs (AMD EPYC)."]}